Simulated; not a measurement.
{"formula": "PtO2", "space_group": "P6_3mc", "property": "point defect", "of": {"defect": "interstitial H"}, "method": {"name": "r²SCAN+rVV10 supercell at one k-point, searched from several starting structures in PBEsol, corrected for its size, and set against HSE06's band edges", "program": "VASP 6.6.1, with our DFT code for the band edges and the permittivity, and pydefect 0.10.1 for the correction"}, "notes": ["Charges from +1 to −1 were calculated, in a supercell of 72 atoms whose images lie 10.3 Å apart. There, at one mean-value k-point, away from Γ, VASP relaxed 14 defect structures with PBEsol, and then, with r²SCAN+rVV10, the best at each charge that the defect held. A relaxation stops, often at its first step in the second functional, once it is predicted to gain under 4 meV more in the first or 8 meV in the second, and that gain is counted. One that runs out of steps may have up to 50 meV left. The size correction (after Kumagai and Oba) uses a static permittivity of 3.7 to 12.9 by axis.", "The remaining notes are on the crystal's structure and ground state.", "In our tests on compounds of Rh, Ir, Pd, Pt or Au with oxygen or a halogen, the gap in r²SCAN+rVV10 was typically 30 to 50% narrower than HSE06's, which may itself be too wide."], "caution": "Some of these results are doubtful; see the notes after them.", "structure": {"cell": {"a": 3.118, "c": 8.246}, "sites": [["Pt", "2b", "1/3", "2/3", 0], ["O", "2a", 0, 0, 0.1133], ["O", "2b", "1/3", "2/3", 0.387]], "relaxed_in": "r²SCAN+rVV10", "starting_structure": "a calculated one from the Materials Project"}, "values": {"host_band_gap_eV": 3.04, "stable_charges": [1, 0, -1], "transition_levels": [{"charges": "+1/0", "above_valence_band_eV": 2.09, "below_conduction_band_eV": 0.96, "kind": "electron localised at the defect"}, {"charges": "0/-1", "above_valence_band_eV": null, "below_conduction_band_eV": null}], "formation_energy_with_fermi_level_at_valence_band_top_eV": {"+1": -0.5, "0": 1.58, "-1": 4.24}, "formation_energy_with_fermi_level_in_mid_gap_eV": 1.02, "growth_for_these_energies": {"chemical_potentials_from_elements_at_0_K_eV": {"H": -1.29}, "in_equilibrium_with": ["solid Pt₃O₄ from the Materials Project", "solid H₂O from the Materials Project"]}, "unpaired_electrons": {"+1": 0, "0": 1, "-1": 0}, "capture_of_a_carrier": {"charge_before": 0, "captures": "hole", "zero_phonon_line_eV": 2.09, "relaxation_energy_eV": 0.67, "mean_phonon_energy_meV": 51, "huang_rhys_factor": 13.2, "classical_barrier_to_nonradiative_capture_eV": 0.75, "emission_peak_if_radiative_eV": 1.42, "emission_width_at_300_K_eV": 0.5}}, "ground_state": {"method": "r²SCAN+rVV10", "program": "our DFT code", "energy_above_hull_meV_per_atom": 73, "magnetic_order": "none"}, "notes_on_the_results": {"notes": ["Aligned by the mean electrostatic potential, HSE06's valence-band top lies 0.93 eV below r²SCAN+rVV10's, and its conduction-band bottom 0.52 eV above r²SCAN+rVV10's, whose gap is 1.60 eV with the supercell's settings. These values leave out spin–orbit coupling, which widens the ground state's gap by 0.02 eV. Unless it is said below, a deep level stays put while those edges move, so its depth changes by that edge's shift.", "At the level (+1/0) the electron is localised on and around one Pt (one with 6 O neighbours). Its energy is taken from the orbital that it fills, in the distorted cell with that orbital empty, since r²SCAN would spread it out, and moves with the conduction-band bottom from r²SCAN to HSE06. The level (0/−1) isn't settled, since if the localised electron comes out too deep, it comes out too near the conduction band. The crossing (+1/−1) doesn't depend on that, and lies 2.37 eV above the valence-band top.", "At a charge of +1, it has 1 O at 0.99 Å. At a charge of −1, it has 1 O at 1.08 Å. At a charge of 0 the defect has the localised electron. 51% of its orbital is on one Pt, with 21% on one O nearby. The Pt's 6 bonds to O, of 1.99 to 2.07 Å, change by between −0.01 and +0.30 Å. Farther out, one H at 2.68 Å moves most, by 0.87 Å.", "By these energies the crystal can't form from O₂ at 1000 K and 1 bar (−1.10 eV for O), so the growth that needs the least of that gas is taken, whether or not it is the best. From H₂ gas at 1000 K and 1 bar, whatever else that would form, H⁺ costs −1.09 eV with the Fermi level at the valence-band top.", "At a charge of 0 the defect can capture a hole from the valence-band top, which frees 2.09 eV. The atoms then move, by 3.0 amu^½ Å in mass-weighted distance, and give 0.67 eV to phonons, so the emission peaks at 1.42 eV. Of that relaxation, 0.06 eV is the correction for the cell's size, mostly for the ions' polarisation beyond it. The motion and its forces are only those within the cell. By the forces that set off that motion, the phonons' mean energy is 51 meV, and so the Huang–Rhys factor is 13. That makes the band 0.43 eV wide at half its height in the cold, and 0.50 eV at 300 K. The two states' parabolas cross 0.75 eV up, which is the classical barrier to capture without light. Any error in HSE06's gap passes into these energies. Stiff modes rule the phonons' mean energy, so the Huang–Rhys factor is a lower bound. In our tests in GaN, this method's emission peaks were 0.15 to 0.9 eV too low.", "H is bonded at −1 as it is at +1, so it isn't a hydride there, and the two electrons are on the host.", "These numbers aren't settled, and are only for information. Counted from the valence-band top, the runs put the level (0/−1) at 2.66 eV.", "Steam and hydrogen's other gaseous compounds are counted only as solids at 0 K, so in a crystal that hydrogen reduces easily the true formation energy is higher. With the Fermi level less than 0.50 eV above the valence-band top its energy is below zero, so it would form until it had pushed the Fermi level back.", "The charge 0 is stable by only 0.29 eV, which is within this method's error, so it may not be stable at all. Only its likeliest places were calculated, so a lower one may have been missed. Only the nearest neighbours are listed, so longer bonds may be left out. In such a compound of Pt, HSE06's gap may be too wide as well as too narrow, and the levels' depths err with it. The edges' error also passes into the formation energies of charged states, and of those with a shallow or localised carrier.", "The remaining notes are on the crystal's structure and ground state.", "The crystal lies 73 meV per atom above another structure of this formula, a measured one (COD 1530633) in space group Pnnm."], "on_the_method": {"known_error": "This sort of defect wasn't checked systematically, but donors' levels deeper than 0.1 eV were 0.4 eV from measured ones on average, and anion vacancies' 0.6 eV; formation energies were 0.5 eV off for Schottky and Frenkel pairs, nearly all in halides, and a like calculation of neutral oxygen vacancies was 0.8 eV off."}}, "run_times": {"this_property": ["Our DFT code, r²SCAN single point, 2 runs (6 atoms): 5 s (192 k-points) and 7 s (720 k-points) on 4 vCPUs (AMD EPYC).", "Our DFT code, r²SCAN single point with band energies, 3 runs (6 atoms, 192 k-points): from 6 s (bands at 30 k-points) to 8 s (bands at 89 k-points) on 4 vCPUs (AMD EPYC), summing to 20 s.", "Our DFT code, HSE06 single point with band energies (6 atoms, 192 k-points, bands at 5 k-points): 35 s on 16 vCPUs (Intel Xeon).", "Our DFT code, r²SCAN single point with band energies (6 atoms, 324 k-points, bands at 4 k-points): 9 s on 4 vCPUs (Intel Xeon).", "Our DFT code, r²SCAN DFPT Γ-point phonons, permittivity and Born charges with their ground state (6 atoms, 324 k-points, further k-points of its own for the field's response): 71 s on 4 vCPUs (Intel Xeon).", "pydefect, finite-size charge corrections, 21 runs: 2 to 3 s each on 4 vCPUs (AMD EPYC), summing to 50 s.", "Its runs, timed or not, include those on the perfect crystal, and any on an element, but not those behind its hull of competing phases."]}}